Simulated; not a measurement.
{"subject": "a clean grain boundary", "material": "W (bcc)", "boundary": "Σ3 (112)[1-10] symmetric tilt boundary", "method": "Plane-wave PAW DFT in our DFT code, at 0 K, without vibrations or spin–orbit coupling. The cell is a periodic bicrystal of 20 atoms, with two equivalent boundaries about 13 Å apart. r²SCAN relaxed its atoms (to 0.01 eV/Å, from a shaken start in place of the program's test for saddles) and its third vector, with the other two held at r²SCAN's bulk lattice. The boundary's energy is the bicrystal's excess over the perfect crystal, on the same k-points in the plane. The work of separation is the energy to part one boundary into two faces in the same repeat, so it has no plastic work and no larger reconstruction. The faces are as the cut leaves them, and may keep part of the boundary. r²SCAN relaxed the faces on a coarser mesh, and their energy is on the bicrystal's. The values in PBEsol and RPBE are single points on r²SCAN's structures, scaled evenly to each method's own bulk volume. The bicrystal's mesh has 256 k-points, a Gaussian smearing of 0.15 eV is extrapolated to none, and the smooth cutoff's middle is 450 eV in r²SCAN, 450 eV in PBEsol and 450 eV in RPBE. The search for lower electronic states was on for these energies.", "search": "Potentials only proposed the structures. 3,727 trials, many with annealing, varied the grains' slide and the boundary's number of atoms, in repeats of up to 8 coincidence cells. Most ran on the learned potential NEP89, and the learned potential PET-MAD ranked the best. The first two searches, which were independent, ended on the same energy. r²SCAN relaxed 2 candidates, and this is the lowest that ended soundly, or the simplest within 0.003 J/m² plus 0.7% of it. The cut is the weakest that the potential found among 7 flat and wavy ones.", "lab_check": "This sort missed its lab check, of clean boundaries in metals. The median of three of our higher-energy boundaries stood for a polycrystal. The energies were measured hot, and ours are at 0 K. Works of separation are unchecked.", "our_tests": "These are of samples from all our crystals. Of 62 boundaries searched again, about three times as long and from other seeds, 4 fell by 3 to 5% in energy and no other by over 1%. In 30, grains 1.7 times as thick changed the energy by 1.3% on average (at most 6.5%), and the excess volume by 0.03 Å (10% of its mean). Relaxing 13 again, with no symmetry and the program's own tolerances and test for saddles, left 12 within 0.5%, while one grain of the other transformed. On six, VASP's r²SCAN was within 3% of our DFT code's in the work of separation, and in the energy within 4%, or 0.003 J/m² for a twin of 0.02.", "geometry": {"relation": "The upper grain is the lower one turned by 180° about the boundary's normal.", "disorientation_deg": 60.0, "lower_grain's_directions": {"x": "[1-10]", "y": "[11-1]"}, "r²SCAN_lattice_constants_A": [3.169, 3.169, 3.169], "in_series": ["symmetric tilt about [1-10], at 70.5° (the tilt angle, which is 0° on (001))", "symmetric tilt about [-111], at 60.0° (the tilt angle, which is 0° on (110))", "the misorientation of the (111) twin, on other planes through [1-10], at 90.0° (the plane's inclination to (111))"]}, "boundary_energy_J_m2": {"r²SCAN": 0.831, "PBEsol": 0.744, "RPBE": 0.708}, "work_of_separation_J_m2": {"r²SCAN": 6.65, "PBEsol": 6.84, "RPBE": 5.84}, "agreement": "The methods agree on the sign of the boundary's energy, and span 15% of r²SCAN's value. The methods agree on the sign of the work of separation, and span 15% of r²SCAN's value.", "r²SCAN_form": {"about": "A bond joins atoms within 3.83 Å. An atom is disturbed if its nearest shells, of twelve or more atoms, lie, as a root mean square, over a tenth of the shortest bond from their places in either grain. A hole's radius is the distance from its middle to the nearest nucleus. Counts are for one boundary.", "excess_volume_A3_per_A2": 0.09, "repeat_in_coincidence_cells": 1, "repeat's_area_A2": 12.3, "the_boundary's_plane_is": "a mirror", "disturbed_atoms_per_nm2": 24.4, "net_bonds_missing_per_nm2": 8.1, "bonds_cut_in_separation_per_nm2": 56.9, "shortest_distances_A": {"bicrystal": {"W–W": 2.72}, "bulk": {"W–W": 2.74}}, "roomiest_hole's_radius_A": {"bicrystal": 1.97, "bulk": 1.77}}, "r²SCAN_sites": {"about": "The 2 most disturbed of the boundary's unlike sites, and then the bulk's.", "columns": ["element", "height_over_the_boundary_A", "in_each_repeat", "bonds", "shortest_bond_A", "mean_bond_A", "voronoi_volume_A3", "bader_charge_e"], "rows": [["W", 0.0, 1, 14, 2.74, 2.96, 16.5, 0.02], ["W", 1.37, 2, 13, 2.72, 2.91, 16.2, -0.02], ["W", "bulk", null, 14, 2.74, 2.93, 15.9, 0.0]]}, "r²SCAN_structure": {"about": "The relaxed bicrystal, in Cartesian Å. One boundary lies at z = 13.03, and the other at about 0.", "cell": [[4.482, 0.0, 0.0], [0.0, 2.744, 0.0], [0.0, 0.0, 26.052]], "atoms": ["W 0.00 0.48 0.00", "W 2.24 2.29 1.37", "W 0.00 1.38 2.63", "W 2.24 0.45 3.93", "W 0.00 2.28 5.22", "W 2.24 1.37 6.51", "W 0.00 0.46 7.81", "W 2.24 2.30 9.10", "W 0.00 1.37 10.39", "W 2.24 0.46 11.66", "W 0.00 2.27 13.03", "W 2.24 0.46 14.40", "W 0.00 1.37 15.66", "W 2.24 2.30 16.96", "W 0.00 0.46 18.24", "W 2.24 1.37 19.54", "W 0.00 2.28 20.84", "W 2.24 0.45 22.12", "W 0.00 1.38 23.42", "W 2.24 2.29 24.68"]}, "run_times": ["search for the boundary's low forms, on the learned potential NEP89 (in LAMMPS) and the learned potential PET-MAD, 2 runs: 481 to 499 s each on 16 vCPUs (AMD EPYC, Intel Xeon).", "r²SCAN relaxation of the bulk, in our DFT code (1 atoms): 18 s on 16 vCPUs (AMD EPYC).", "r²SCAN relaxation of one form of the boundary, with single points of it and of the perfect crystal, in our DFT code, 2 runs (20 atoms): 59 to 66 s each on 8 vCPUs (AMD EPYC).", "search for the boundary's lowest vacancy and self-interstitial, on the search's potentials (120 atoms): 98 s on 16 vCPUs (AMD EPYC).", "r²SCAN relaxation of the boundary's supercell, in our DFT code, 2 runs (120 atoms): 28 to 88 s each on 16 vCPUs (AMD EPYC).", "search for the weakest cut, on the learned potential PET-MAD (20 atoms): 23 s on 16 vCPUs (AMD EPYC).", "r²SCAN relaxation and single point of the cleaved cell, in our DFT code (20 atoms): 281 s on 8 vCPUs (AMD EPYC).", "r²SCAN single points of the bicrystal and the perfect crystal, in our DFT code (20 atoms): 132 s on 8 vCPUs (AMD EPYC).", "PBEsol relaxation of the bulk, in our DFT code (1 atoms): 13 s on 16 vCPUs (AMD EPYC).", "PBEsol single points of the bicrystal and the perfect crystal, in our DFT code (20 atoms): 62 s on 8 vCPUs (AMD EPYC).", "PBEsol single point of the cleaved cell, in our DFT code (20 atoms): 98 s on 8 vCPUs (AMD EPYC).", "RPBE relaxation of the bulk, in our DFT code (1 atoms): 14 s on 16 vCPUs (AMD EPYC).", "RPBE single points of the bicrystal and the perfect crystal, in our DFT code (20 atoms): 63 s on 8 vCPUs (AMD EPYC).", "RPBE single point of the cleaved cell, in our DFT code (20 atoms): 92 s on 8 vCPUs (AMD EPYC)."]}